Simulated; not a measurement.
{"formula": "Ba3Sb2O7", "space_group": "I4/mmm", "property": "band gap", "method": {"name": "HSE06, without phonons or spin–orbit coupling, but for the values that name the coupling", "program": "dft", "known_error": "In our tests HSE06 closed several narrow gaps, of up to 0.3 eV, and an optical one of 0.75 eV. A zero can also be false where the real crystal has a lower symmetry."}, "notes": ["The calculation keeps the crystal's symmetry, so it could miss a gap that needs orbitals or charges to order, or atoms to pair."], "caution": "The crystal's structure or ground state is in some doubt; see the notes after the results.", "structure": {"cell": {"a": 4.244, "c": 21.911}, "sites": [["Ba", "2a", 0, 0, 0], ["Ba", "4e", 0, 0, 0.1857], ["Sb", "4e", 0, 0, 0.4008], ["O", "2b", 0, 0, 0.5], ["O", "4e", 0, 0, 0.3054], ["O", "8g", 0, 0.5, 0.0986]], "relaxed_in": "r²SCAN", "starting_structure": "a calculated one from the Alexandria database"}, "values": {"band_gap_eV": 0.0, "band_gap_with_spin_orbit_eV": 0.0}, "ground_state": {"method": "r²SCAN", "program": "dft", "energy_above_hull_meV_per_atom": 119, "band_gap_eV": 0.0, "band_gap_with_spin_orbit_eV": 0.0, "magnetic_order": "none"}, "notes_on_the_results": {"notes": ["When HSE06 is made self-consistent with spin–orbit coupling, there is still no gap.", "The remaining notes are on the crystal's structure and ground state.", "By the formula's charges, its Sb has a partly filled s shell, so in the real crystal those ions may split into two valences and open a gap. In our tests BaBiO₃, SrBiO₃ and BiO₂ were metals with one Bi site, but had gaps in lower forms with two."]}, "run_times": {"this_property": ["HSE06 single point with band energies (12 atoms, 147 k-points, bands at 4 k-points): 24 s on 16 vCPUs (AMD EPYC).", "r²SCAN+SOC single point with band energies (12 atoms, 128 k-points, with a search for the band edges over many further k-points): 23 s on 16 vCPUs (Intel Xeon).", "HSE06+SOC single point with band energies (12 atoms, 147 k-points, bands at 3 k-points): 2.2 min on 32 vCPUs (AMD EPYC).", "Together these used 83 vCPU-minutes."]}}